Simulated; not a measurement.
{"formula": "BaSr3O4", "space_group": "Cmmm", "property": "Seebeck coefficient against doping and temperature", "of": {"carriers": "holes"}, "method": {"name": "Boltzmann equation at a constant relaxation time, on HSE06's bands with spin–orbit coupling, as our own script fitted them to its levels and r²SCAN's", "program": "The DFT code and BoltzTraP2 26.3.1"}, "notes": ["BoltzTraP2 interpolated the bands from 300 k-points that symmetry leaves distinct, and misses further points near the edges by about 1 meV.", "Each mass is that of one parabolic band with as many holes and the same conductivity or Seebeck coefficient.", "The values without an axis are for grains of all orientations side by side.", "While one sign of carrier conducts, the coefficient depends on how the relaxation time changes with energy, and not on its length. The second set of values has scattering in proportion to the density of states, which in doped crystals missed measurements by more, nearly always falling short, and sometimes had the wrong sign.", "Doping only moves the Fermi level in the static crystal's bands, which is crude at 10²¹ per cm³. Phonon drag and polarons are left out, and whether the crystal can be so doped or so heated isn't calculated.", "The remaining notes are on the crystal's structure and ground state.", "The gap in r²SCAN is typically 20 to 30% too narrow, by our tests."], "caution": "Some of these results are doubtful; see the notes after them.", "structure": {"cell": {"a": 7.45, "b": 10.521, "c": 3.715}, "sites": [["Ba", "2a", 0, 0, 0], ["Sr", "2b", 0.5, 0, 0], ["Sr", "4f", 0.25, 0.25, 0.5], ["O", "4h", 0.261, 0, 0.5], ["O", "4i", 0, 0.255, 0]], "relaxed_in": "r²SCAN", "starting_structure": "a calculated one from the Alexandria database"}, "values": {"net_doping_per_cm3": [1e+18, 1e+19, 1e+20, 1e+21], "seebeck_coefficient_microvolt_per_K": {"300 K": [656, 459, 275, 132], "600 K": [795, 597, 401, 220], "900 K": [858, 660, 462, 270]}, "seebeck_coefficient_with_scattering_by_density_of_states_microvolt_per_K": {"300 K": [529, 334, 160, 52], "600 K": [674, 476, 283, 121], "900 K": [758, 560, 364, 184]}, "seebeck_coefficient_by_axis_microvolt_per_K": {"a": {"300 K": [652, 455, 271, 129], "600 K": [786, 588, 392, 210], "900 K": [847, 648, 451, 258]}, "b": {"300 K": [673, 476, 289, 143], "600 K": [837, 640, 444, 265], "900 K": [908, 710, 512, 319]}, "c": {"300 K": [656, 459, 275, 131], "600 K": [789, 591, 395, 213], "900 K": [847, 649, 451, 258]}}, "conductivity_over_relaxation_time_1e18_per_ohm_m_s": {"300 K": [0.017, 0.17, 1.7, 16], "600 K": [0.014, 0.14, 1.4, 14], "900 K": [0.012, 0.12, 1.2, 12]}, "conductivity_over_relaxation_time_by_axis_1e18_per_ohm_m_s": {"a": {"300 K": [0.022, 0.22, 2.1, 20], "600 K": [0.018, 0.18, 1.8, 16], "900 K": [0.014, 0.14, 1.4, 14]}, "b": {"300 K": [0.0059, 0.059, 0.6, 6.0], "600 K": [0.0063, 0.063, 0.63, 6.4], "900 K": [0.0067, 0.068, 0.68, 6.8]}, "c": {"300 K": [0.023, 0.23, 2.3, 21], "600 K": [0.019, 0.19, 1.9, 18], "900 K": [0.016, 0.16, 1.6, 15]}}, "fermi_level_below_the_valence_band_top_eV": {"300 K": [-0.12, -0.06, 0.01, 0.1], "600 K": [-0.32, -0.2, -0.08, 0.06], "900 K": [-0.55, -0.37, -0.19, 0.0]}, "conductivity_mass_in_electron_masses": {"300 K": [1.7, 1.7, 1.7, 1.8], "600 K": [1.9, 1.9, 2.0, 2.1], "900 K": [2.3, 2.3, 2.3, 2.4]}, "seebeck_mass_in_electron_masses": {"300 K": [3.5, 3.6, 3.9, 5.1], "600 K": [5.2, 5.2, 5.2, 5.7], "900 K": [5.6, 5.6, 5.6, 5.7]}, "highest_power_factor_over_relaxation_time_1e10_W_per_m_K2_s": {"300 K": 27, "600 K": 66, "900 K": 87}, "doping_at_that_power_factor_per_cm3": {"300 K": 1e+21, "600 K": 1e+21, "900 K": 1e+21}, "seebeck_coefficient_at_that_power_factor_microvolt_per_K": {"300 K": 132, "600 K": 220, "900 K": 270}, "gap_of_these_bands_eV": 4.11}, "ground_state": {"method": "r²SCAN", "program": "dft", "energy_above_hull_meV_per_atom": 26, "magnetic_order": "none"}, "notes_on_the_results": {"notes": ["The bands are r²SCAN's, corrected by a fit to HSE06's own levels at 55 k-points. Near the edges the fit misses a point that is left out of it by about 3 meV, on average.", "The bands have a gap of 4.11 eV, against a gap of 3.12 eV in r²SCAN with spin–orbit coupling.", "Within 0.3 eV of their top, the valence bands have maxima at the zone-boundary point k = (0, 1, 0.5) (one valley), at the zone-boundary point k = (0, 1, 0.5) (one valley, 0.05 eV lower), at Γ (one valley, 0.11 eV lower), at Γ (one valley, 0.16 eV lower) and further off at other points. Here k is in the reciprocal axes of the conventional cell. Valleys with a barrier of under 15 meV between them count as one.", "The highest power factor is sought among the dopings of 10¹⁷ to 10²¹ per cm³ that give the coefficient the carriers' own sign, and leave the Fermi level within 0.5 eV of the gap. At 300, 600 and 900 K it is still rising at one of those limits.", "The remaining notes are on the crystal's structure and ground state.", "Learned potentials relaxed some other structures of this formula and put them higher, and DFT didn't calculate them, so one may still be lower."], "on_the_method": {"known_error": "In our only tests with gaps over 1 eV in r²SCAN, on three oxides and TiCoSb, whose gaps reach 2.2 eV, it fell short of all 14 measured coefficients, typically by a third."}}, "run_times": {"this_property": ["r²SCAN+SOC single point with band energies, 4 runs (8 atoms, 54 k-points): from 11 s (bands at 26 k-points) to 23 s (bands at 172 k-points) on 16 vCPUs (AMD EPYC), summing to 59 s.", "r²SCAN+SOC single point with band energies (8 atoms, 54 k-points, bands at 12 k-points): 12 s on 4 vCPUs (AMD EPYC).", "Gaussian-process model of a hybrid's correction to the bands, 3 runs: 2 to 4 s each on 4 vCPUs (Intel Xeon), summing to 8 s.", "HSE06+SOC single point with band energies, 2 runs (8 atoms, 45 k-points, light settings): 68 s (bands at 24 k-points) and 75 s (bands at 19 k-points) on 16 vCPUs (AMD EPYC).", "BoltzTraP2, band interpolation and Boltzmann transport (8 atoms, 11 bands, 300 irreducible k-points): 6 s on 4 vCPUs (Intel Xeon).", "BoltzTraP2, band interpolation and search for valleys (8 atoms, 11 bands, 300 irreducible k-points): 5 s on 4 vCPUs (Intel Xeon).", "Together these used 56 vCPU-minutes."]}}